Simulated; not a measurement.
{"formula": "CsInH", "space_group": "R-3m", "property": "electric field gradients and quadrupole couplings", "method": {"name": "r²SCAN+rVV10", "program": "dft", "known_error": "In our tests on 74 crystals, 83 quadrupole couplings of various elements lay typically 10% from the measured ones, and within 25% four times in five, though small ones can be far off."}, "notes": ["The gradients are for atoms at rest. Vzz is the tensor's principal value of largest size. A coupling is the size of eQVzz/h, for the isotope's tabulated quadrupole moment Q (Stone, IAEA, INDC(NDS)-0833, 2021).", "Spin–orbit coupling is left out, which can move the gradients at and beside In. In our tests it moved some heavy elements' by next to nothing, and Bi's in Bi₂Se₃ by over half.", "Our tests had no ²H."], "caution": "Some of these results are doubtful; see the notes after them.", "values": {"sites": {"Cs": {"Vzz_1e21_V_per_m2": 1.41, "asymmetry": 0.0, "isotope": "133Cs", "quadrupole_coupling_size_MHz": 0.117, "highest_NQR_line_MHz": 0.025}, "In": {"Vzz_1e21_V_per_m2": 4.18, "asymmetry": 0.0, "Vzz_axis": "along c (towards a neighbouring H)", "isotope": "115In", "quadrupole_coupling_size_MHz": 78.0, "highest_NQR_line_MHz": 13.0}, "H": {"Vzz_1e21_V_per_m2": 0.48, "asymmetry": 0.0, "isotope": "2H", "quadrupole_coupling_size_MHz": 0.033, "highest_NQR_line_MHz": 0.025}}}, "structure": {"cell": {"a": 5.248, "c": 22.951}, "sites": [["Cs", "6c", 0, 0, 0.1038], ["In", "6c", 0, 0, 0.3251], ["H", "6c", 0, 0, 0.2419]], "relaxed_in": "r²SCAN+rVV10", "starting_structure": "a calculated one from the Alexandria database"}, "ground_state": {"method": "r²SCAN+rVV10", "program": "dft", "energy_above_hull_meV_per_atom": 0, "magnetic_order": "none"}, "notes_on_the_results": {"notes": ["By Löwdin's projections, In's p orbital along the axis of Vzz holds 0.58 electrons, and the two across it 0.71 each on average. These counts move charge from anions to cations, so they compare only between sites with like neighbours, and to about 0.03 electron. In our tests an imbalance of under 0.2 electron followed the gradient poorly.", "At Cs and H, a coarser mesh of k-points may change the gradient by up to a quarter, or by 0.04 × 10²¹ V/m² where it is small.", "The remaining notes are on the crystal's structure and ground state.", "The ground state's bands, in r²SCAN+rVV10, touch or overlap only slightly, and that functional can close a real gap."]}, "run_times": {"this_property": ["r²SCAN+rVV10 single point with electric field gradients, 2 runs (6 atoms): 9 s (1,323 k-points) and 10 s (2,560 k-points) on 16 vCPUs (Intel Xeon).", "r²SCAN+rVV10 single point (6 atoms, 500 k-points): 23 s on 4 vCPUs (Intel Xeon).", "Together these used 6.6 vCPU-minutes."]}}